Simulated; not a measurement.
{"formula": "Cs2KGa9", "space_group": "I-4m2", "property": "spin–orbit splittings at the band edges", "method": {"name": "r²SCAN with spin–orbit coupling", "program": "dft", "known_error": "In our tests on 11 semiconductors with no atom heavier than tellurium, r²SCAN's split-off energies were typically 5% under the measured ones (in Carrier and Wei, arXiv:cond-mat/0403409), while its gaps are usually too narrow, and its spin splittings have had only one test against measurement (Sakano et al., arXiv:1205.3005)."}, "notes": ["The bands, and so the gap, were made self-consistent with spin–orbit coupling, with no atom moved.", "Coordinates of k are in the reciprocal axes of the conventional cell."], "caution": "The crystal's structure or ground state is in some doubt; see the notes after the results.", "structure": {"cell": {"a": 6.371, "c": 14.931}, "sites": [["Cs", "4e", 0, 0, 0.1234], ["K", "2c", 0, 0.5, 0.25], ["Ga", "2d", 0, 0.5, 0.75], ["Ga", "8i", 0.1919, 0, 0.3593], ["Ga", "8i", 0.2918, 0, 0.5265]], "relaxed_in": "r²SCAN", "starting_structure": "a calculated one, made by putting other elements into a structure from the Materials Project or the Crystallography Open Database and relaxing it with the learned potential PET-OMat"}, "values": {"r²SCAN_gap_without_the_coupling_eV": 0.38, "r²SCAN_gap_with_the_coupling_eV": 0.37, "valence_top_at": "near k = (0.39, 0, 0.97)", "conduction_bottom_at": "near k = (0.39, 0.39, 0.98)", "valence_spin_splitting_meV": 30, "conduction_spin_splitting_meV": 2}, "ground_state": {"method": "r²SCAN", "program": "dft", "energy_above_hull_meV_per_atom": 0, "magnetic_order": "none"}, "notes_on_the_results": {"notes": ["Without the coupling, neither edge is a threefold level that lies clear of the other bands, so no split-off energy is given.", "Spins at the valence edge: the band's two branches lie 30 meV apart. The edge is a valley away from the k-points at which time reversal makes them meet, so it has no linear coefficient. Of such points the band comes nearest to the edge at the zone-boundary point k = (0.5, 0, 0.5), 385 meV lower, near which its branches part by 2αk, with α of 0.20 eV Å roughly along [2 0 −1] and next to nothing across it.", "Spins at the conduction edge: the band's two branches lie 1.9 meV apart. The edge lies 0.160 Å⁻¹ from the zone-boundary point k = (0.5, 0.5, 0), where time reversal makes them meet, and 116 meV lower than the band there. That is more than the splitting, so the edge has been moved by something else, and no linear coefficient describes it. Close to that point the band's branches part by 2αk, with α of 0.12 eV Å along [0 0 1], under 0.05 along [1 1 0], and next to nothing at right angles to both, which doesn't count as the edge's.", "The remaining notes are on the crystal's structure and ground state.", "In r²SCAN, a gap as narrow as this crystal's is often half the real one, or less."]}, "run_times": {"this_property": ["r²SCAN+SOC single point with band energies (12 atoms, 75 k-points, with a search for the band edges over many further k-points): 71 s on 16 vCPUs (Intel Xeon)."]}}